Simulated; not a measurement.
{"series": "Ta(CH3O)4*, on the clean faces of conductors", "what_changes": "the face", "about": "These values are gathered from the members' own records, and the series may have further members that aren't given here. A pair of members is compared in the methods that have both. The methods disagree on it if two put it in opposite orders, each by more than any stated margin, and it's otherwise too close to tell if one is within that margin. Signs are counted likewise. A percentage is null where the mean size is within the margin. Agreement between methods doesn't show that they're right.", "quantities": [{"quantity": "the energy of Ta(solid) + 4 CH4(g) + 4 H2O(g) → Ta(CH3O)4* + 6 H2(g), in eV", "methods_and_checks": ["Plane-wave PAW DFT. rev-vdW-DF2 made the structures and vibrations, from starts that learned potentials proposed, and r²SCAN+rVV10, optB88-vdW and RPBE are single points on those structures. optB88-vdW is close kin to rev-vdW-DF2, so their agreement shows little, and RPBE has no dispersion, so it binds large fragments too weakly. A star marks what is adsorbed. Each fragment is alone in its cell on a clean face, where a film that grows is crowded and rough. Energies are electronic, with no zero-point energy unless they say so. Against 9 binding energies of H, O and small molecules on Ru, Rh and Ir, derived from measurements, the mean absolute error was 0.33 eV (29% of the mean size) in rev-vdW-DF2, 0.49 (43%) in r²SCAN+rVV10, 0.33 (29%) in optB88-vdW and 0.29 (25%) in RPBE. In rev-vdW-DF2, all of them were too strong. RPBE's error is mostly that of NH₃ and two alkanes, which it binds too weakly or not at all. In rev-vdW-DF2, 7 differences between them of over 0.2 eV (0.61 on average) were 25% off, and 100% had the right sign. So rev-vdW-DF2 missed our pass mark (0.2 eV and 25%, with differences under 50% off and 85% right in sign). Trends between faces are barely tested. No measured case had a halogen, a precursor or a large ligand, or was on Mo or a compound. In all 26 whole reactions that were checked against tabulated enthalpies (of metal halides, carbonyls and RuO₄), all four methods put the way from the gaseous precursor to the film too far uphill, by a mean 1.6 to 1.9 eV a molecule (47% to 57% of the mean size). Their spread doesn't show this error, and how it's shared among the steps is unknown."], "members": [{"member": "Al₃Ta(110)", "rev-vdW-DF2": -1.11, "r²SCAN+rVV10": -1.06, "optB88-vdW": -1.65, "RPBE": 1.62}, {"member": "TaSi₂(10-12)", "rev-vdW-DF2": -0.29, "r²SCAN+rVV10": -0.2, "optB88-vdW": -0.81, "RPBE": 2.0}, {"member": "ε-TaN(10-11)", "rev-vdW-DF2": -2.77, "r²SCAN+rVV10": -2.93, "optB88-vdW": -3.37, "RPBE": 0.32}], "agreement": {"margin": 0.05, "all methods but RPBE": {"on_each_member's_sign": {"agree": 3, "disagree": 0}, "on_each_pair's_order": {"agree": 3, "disagree": 0}}, "all methods": {"on_each_member's_sign": {"agree": 0, "disagree": 3}, "on_each_pair's_order": {"agree": 3, "disagree": 0}}, "r²SCAN+rVV10 against rev-vdW-DF2": {"on_each_member's_sign": {"agree": 3, "disagree": 0}, "on_each_pair's_order": {"agree": 3, "disagree": 0}, "mean_difference": -0.00667, "mean_absolute_difference_as_percent_of_the_mean_size": 7.2, "mean_absolute_difference_in_changes_between_members_as_percent_of_their_mean_size": 10.1}, "optB88-vdW against rev-vdW-DF2": {"on_each_member's_sign": {"agree": 3, "disagree": 0}, "on_each_pair's_order": {"agree": 3, "disagree": 0}, "mean_difference": -0.553, "mean_absolute_difference_as_percent_of_the_mean_size": 39.8, "mean_absolute_difference_in_changes_between_members_as_percent_of_their_mean_size": 3.2}, "RPBE against rev-vdW-DF2": {"on_each_member's_sign": {"agree": 0, "disagree": 3}, "on_each_pair's_order": {"agree": 3, "disagree": 0}, "mean_difference": 2.7, "mean_absolute_difference_as_percent_of_the_mean_size": 194.5, "mean_absolute_difference_in_changes_between_members_as_percent_of_their_mean_size": 32.3}}}]}